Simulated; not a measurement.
{"formula": "Cr", "space_group": "Im-3m", "property": "Bader charges", "method": {"name": "r²SCAN, with Bader's analysis of the density", "program": "our DFT code", "known_error": "In our tests on over 100 crystals, our DFT code's and VASP's mean charges of an element differed by 0.01 e in the median, and by about 0.3 e at most, in perchlorates, where our DFT code's match a calculation with all the electrons."}, "notes": ["A Bader charge is not an oxidation state: in a salt it's usually smaller, and in an alloy it also counts how the atoms share the space.", "Our own script averages the atoms' charges, and gives any maximum of the density on a bond between two like atoms of a non-metal or metalloid to those atoms.", "Electrons between the atoms, as in an electride, count as an atom's unless the density has a maximum there.", "The remaining notes are on the crystal's structure and ground state.", "r²SCAN can give a metal moments that are too large, or that the real one lacks, and can choose the wrong order.", "r²SCAN's large moments on Cr made several metals' volumes over 5% too large in our tests."], "caution": "The crystal's structure or ground state is in some doubt; see the notes after the results.", "structure": {"cell": {"a": 2.961}, "sites": [["Cr", "2a", 0, 0, 0]], "relaxed_in": "r²SCAN", "starting_structure": "a measured one from the Crystallography Open Database"}, "values": {"mean_charges_e": {"Cr": 0.0}, "mean_basin_volumes_Å3": {"Cr": 13.0}}, "ground_state": {"method": "r²SCAN", "program": "our DFT code", "energy_above_hull_meV_per_atom": 0, "magnetic_order": "antiferromagnetic"}, "notes_on_the_results": {"notes": ["The remaining notes are on the crystal's structure and ground state.", "Its volume ends 8% larger than in the measured structure from which it began, which is beyond the usual error.", "Learned potentials relaxed some other structures of this formula and put them higher, and DFT didn't calculate them, so one may still be lower."]}, "run_times": {"this_property": ["Our DFT code, r²SCAN single point with Bader charges (2 atoms, 8,788 k-points, spin-polarised): 7 s on 4 vCPUs (AMD EPYC)."]}}